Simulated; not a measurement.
{"series": "H at the O vacancy of amorphous Al₂O₃ in a stack of amorphous HfO₂ on amorphous Al₂O₃, by its depth at interface 1, amorphous HfO₂ under amorphous Al₂O₃", "what_changes": "its depth, and with it the local bonds and strain, which differ from site to site", "about": "These values are gathered from the members' own records, and the series may have further members that aren't given here. A pair of members is compared in the methods that have both. The methods disagree on it if two put it in opposite orders, each by more than any stated margin, and it's otherwise too close to tell if one is within that margin. Signs are counted likewise. A percentage is null where the mean size is within the margin. Agreement between methods doesn't show that they're right.", "quantities": [{"quantity": "the binding energy against the free atoms or radicals, in eV, with the Fermi level at mid-gap in amorphous HfO₂", "methods_and_checks": ["Plane-wave PAW DFT, with waves that fade out about a cutoff of 510 eV and end at 561, the one k-point (¼, ¼, ¼) and 0.01 eV of Gaussian smearing. The meta-GGA r²SCAN and the screened hybrid HSE06 each relaxed all the atoms, at a fixed lattice. The learned potential PET-MAD proposed the forms. Each defect is in its lowest held charge, and a group such as OH is whole unless a note says otherwise. A layer's band edges are calculated apart, in the same functional on a k-mesh, and lined up by the potential at its inner atoms. They are the bulk material's, and lack a thin layer's confinement, though a monolayer's are those of the lone sheet. A crystal's have r²SCAN's shift from spin–orbit coupling, which nothing else has, and a glass's lie in the tails of its bands. Against 10 measured activation energies of H₂'s reaction with dangling bonds and of the H's loss, with zero-point terms, HSE06 was 0.35 eV off on average (16% of their size). That missed our marks, but beat predicting no change between like cases. The others' mean misses were: HISS 0.36 eV (17%), r²SCAN 0.39 eV (18%). At the Si and Ge of a channel, its barriers counted from H₂ in the gas were on average 0.33 eV too low (21%), and its energies to free an H atom 0.48 eV too high (18%). Some of the measured barriers count from H₂ dissolved in the oxide, which could move that first error by 0.1 eV (6%) either way. Those are all in Si, SiGe, SiC or SiO₂, and no other material's, passivant's or step's energy was checked. r²SCAN's anharmonic X–H stretches were on average 2.6% from 12 measured ones, some of them on free surfaces. That failed our check, as it did no better between like cases than predicting no change. Against 10 measured levels of dangling bonds at Si and SiC under SiO₂, HSE06 was 0.58 eV off on average (28% of the gap). That failed our check, as it did no better between like cases than predicting no change. On Si its +1/0 levels were on average 0.31 eV too low (28%), and its 0/−1 levels 0.13 eV too high (12%). On SiC those of a C adatom over a second-layer C, which may not be the measured centre, were 2.01 eV too high (62%). Against 46 measured levels of main-group defects in bulk crystals, placed in the middle of such stacks' channels, HSE06 gave a value for 43, and was 0.13 eV off on average (7% of the gap). That missed our marks, but beat predicting no change between like cases. Against 24 measured levels of transition metals placed likewise, HSE06 was 0.18 eV off on average (13% of the gap). That passed our check. Against 9 measured levels in insulators, which are less surely assigned, HSE06 gave a value for 7, and was 0.54 eV off on average (8% of the insulator's calculated gap), mostly too low. That missed our marks, but beat predicting no change between like cases. Against 36 measured valence offsets at insulators, HSE06 was 0.73 eV off on average (36% of their size), mostly too low. That missed our marks, but beat predicting no change between like cases. HSE06's isotropic hyperfine couplings were a median of 22% from 9 measured ones. That missed our marks, but beat predicting no change between like cases. For amorphous HfO₂ on amorphous Al₂O₃, the HSE06 barrier for electrons from amorphous HfO₂ into amorphous Al₂O₃, as a mean over its interfaces, is 0.35 eV (126%) under the difference of their measured barriers on Si, and has the opposite sign, so which side's band edge is the higher is probably wrong here."], "members": [{"member": "at a depth of 0.1 Å (O88, which was bonded to two Al and one Hf)", "note": "At mid-gap HSE06 has the charge +2 when bare, and +3 with the passivant. In HSE06's charge +3 the passivant has left the vacancy's neighbours, and bonds only to O82. That charge's energies and levels are those of the open vacancy with the passivant beside it. In HSE06's charge +2 the passivant has left the vacancy's neighbours, and bonds only to O82. That charge's energies and levels are those of the open vacancy with the passivant beside it. Bare: In charge +1 the atoms ended in different forms in HSE06 and r²SCAN, so part of their difference is one of structure. With the passivant: In charge +3 the atoms ended in different forms in HSE06 and r²SCAN, so part of their difference is one of structure.", "HSE06": 2.82, "HISS": 3.01, "r²SCAN": 2.61}, {"member": "at a depth of 0.9 Å (O201, which was bonded to two Al and one Hf)", "note": "At mid-gap HSE06 has the charge +2 when bare, and +1 with the passivant. In HSE06's charge +3 the passivant has left the vacancy's neighbours, and bonds only to O245. The vacancy has itself moved or spread, so that charge's energies and levels include a rearrangement, which the bare defect's may lack. In HSE06's charge +2 the passivant has left the vacancy's neighbours, and bonds only to O245. The vacancy has itself moved or spread, so that charge's energies and levels include a rearrangement, which the bare defect's may lack. Bare: In charge +2 the atoms ended in different forms in HSE06 and r²SCAN, so part of their difference is one of structure. With the passivant: In r²SCAN charge +3 lies 1.08 eV lower, by its relaxation alone, once the defect has moved to a site nearby, which isn't counted here. With the passivant: In HSE06 these atoms have left their sites in the clean stack, by up to 1.5 Å: in charge +3 and +2, O245. The energies and levels of such a charge include that rearrangement. With the passivant: In charge +2 and −1 the atoms ended in different forms in HSE06 and r²SCAN, so part of their difference is one of structure. With the passivant: In HSE06's charge −1 the stack has rebonded well beyond the defect, and an atom over 5 Å away has moved by over 1 Å. Its energy and levels include that rearrangement.", "HISS": 2.56, "r²SCAN": 3.1}, {"member": "at a depth of 1.9 Å (O228, which was bonded to three Al)", "note": "At mid-gap HSE06 has the charge +2 when bare, and +3 with the passivant. In HSE06's charge +3 the passivant has left the vacancy's neighbours, and bonds only to O116. That charge's energies and levels are those of the open vacancy with the passivant beside it. In HSE06's charge +2 the passivant has left the vacancy's neighbours, and bonds only to O116. That charge's energies and levels are those of the open vacancy with the passivant beside it. ", "HISS": 2.89, "r²SCAN": 2.72}, {"member": "at a depth of 5.0 Å (O63, which was bonded to three Al)", "note": "At mid-gap HSE06 has the charge +2 when bare, and +3 with the passivant. In HSE06's charge +3 the passivant has left the vacancy's neighbours, and bonds only to O116. The vacancy has itself moved or spread, so that charge's energies and levels include a rearrangement. In HSE06's charge +2 the passivant has left the vacancy's neighbours, and bonds only to O223. That charge's energies and levels are those of the open vacancy with the passivant beside it. This site's other passivants may count from the higher form, so their energies needn't compare with these. Bare: In HSE06's charge +2 the form given has rebonded, so that the defect left the site at which it was made, or spread into the glass. A level to a charge that stayed includes that rearrangement, which needn't be undone when the carrier returns. Bare: In HSE06 these atoms have left their sites in the clean stack, by up to 1.6 Å: in charge +1, O82 and O88. The energies and levels of such a charge include that rearrangement. Bare: In charge 0 the atoms ended in different forms in HSE06 and r²SCAN, so part of their difference is one of structure. Bare: In HSE06's charge +1 the stack has rebonded well beyond the defect, and an atom over 5 Å away has moved by over 1 Å. Its energy and levels include that rearrangement. Bare: In HSE06 the far atoms' potential fits the model of charge +2 and +1 poorly, so its correction is less sure. With the passivant: In HSE06 these atoms have left their sites in the clean stack, by up to 2.0 Å: in charge +3, O82, O88 and O183. The energies and levels of such a charge include that rearrangement. With the passivant: In HSE06's charge +3 the stack has rebonded well beyond the defect, and an atom over 5 Å away has moved by over 1 Å. Its energy and levels include that rearrangement. With the passivant: In HSE06 the far atoms' potential fits the model of charge +3 poorly, so its correction is less sure."}]}, {"quantity": "the energy that passivation takes up, in eV, with atoms exchanged with their elements and the Fermi level at mid-gap in amorphous HfO₂", "methods_and_checks": ["Plane-wave PAW DFT, with waves that fade out about a cutoff of 510 eV and end at 561, the one k-point (¼, ¼, ¼) and 0.01 eV of Gaussian smearing. The meta-GGA r²SCAN and the screened hybrid HSE06 each relaxed all the atoms, at a fixed lattice. The learned potential PET-MAD proposed the forms. Each defect is in its lowest held charge, and a group such as OH is whole unless a note says otherwise. A layer's band edges are calculated apart, in the same functional on a k-mesh, and lined up by the potential at its inner atoms. They are the bulk material's, and lack a thin layer's confinement, though a monolayer's are those of the lone sheet. A crystal's have r²SCAN's shift from spin–orbit coupling, which nothing else has, and a glass's lie in the tails of its bands. Against 10 measured activation energies of H₂'s reaction with dangling bonds and of the H's loss, with zero-point terms, HSE06 was 0.35 eV off on average (16% of their size). That missed our marks, but beat predicting no change between like cases. The others' mean misses were: HISS 0.36 eV (17%), r²SCAN 0.39 eV (18%). At the Si and Ge of a channel, its barriers counted from H₂ in the gas were on average 0.33 eV too low (21%), and its energies to free an H atom 0.48 eV too high (18%). Some of the measured barriers count from H₂ dissolved in the oxide, which could move that first error by 0.1 eV (6%) either way. Those are all in Si, SiGe, SiC or SiO₂, and no other material's, passivant's or step's energy was checked. r²SCAN's anharmonic X–H stretches were on average 2.6% from 12 measured ones, some of them on free surfaces. That failed our check, as it did no better between like cases than predicting no change. Against 10 measured levels of dangling bonds at Si and SiC under SiO₂, HSE06 was 0.58 eV off on average (28% of the gap). That failed our check, as it did no better between like cases than predicting no change. On Si its +1/0 levels were on average 0.31 eV too low (28%), and its 0/−1 levels 0.13 eV too high (12%). On SiC those of a C adatom over a second-layer C, which may not be the measured centre, were 2.01 eV too high (62%). Against 46 measured levels of main-group defects in bulk crystals, placed in the middle of such stacks' channels, HSE06 gave a value for 43, and was 0.13 eV off on average (7% of the gap). That missed our marks, but beat predicting no change between like cases. Against 24 measured levels of transition metals placed likewise, HSE06 was 0.18 eV off on average (13% of the gap). That passed our check. Against 9 measured levels in insulators, which are less surely assigned, HSE06 gave a value for 7, and was 0.54 eV off on average (8% of the insulator's calculated gap), mostly too low. That missed our marks, but beat predicting no change between like cases. Against 36 measured valence offsets at insulators, HSE06 was 0.73 eV off on average (36% of their size), mostly too low. That missed our marks, but beat predicting no change between like cases. HSE06's isotropic hyperfine couplings were a median of 22% from 9 measured ones. That missed our marks, but beat predicting no change between like cases. For amorphous HfO₂ on amorphous Al₂O₃, the HSE06 barrier for electrons from amorphous HfO₂ into amorphous Al₂O₃, as a mean over its interfaces, is 0.35 eV (126%) under the difference of their measured barriers on Si, and has the opposite sign, so which side's band edge is the higher is probably wrong here."], "members": [{"member": "at a depth of 0.1 Å (O88, which was bonded to two Al and one Hf)", "note": "At mid-gap HSE06 has the charge +2 when bare, and +3 with the passivant. In HSE06's charge +3 the passivant has left the vacancy's neighbours, and bonds only to O82. That charge's energies and levels are those of the open vacancy with the passivant beside it. In HSE06's charge +2 the passivant has left the vacancy's neighbours, and bonds only to O82. That charge's energies and levels are those of the open vacancy with the passivant beside it. Bare: In charge +1 the atoms ended in different forms in HSE06 and r²SCAN, so part of their difference is one of structure. With the passivant: In charge +3 the atoms ended in different forms in HSE06 and r²SCAN, so part of their difference is one of structure.", "HSE06": -0.56, "HISS": -0.74}, {"member": "at a depth of 0.9 Å (O201, which was bonded to two Al and one Hf)", "note": "At mid-gap HSE06 has the charge +2 when bare, and +1 with the passivant. In HSE06's charge +3 the passivant has left the vacancy's neighbours, and bonds only to O245. The vacancy has itself moved or spread, so that charge's energies and levels include a rearrangement, which the bare defect's may lack. In HSE06's charge +2 the passivant has left the vacancy's neighbours, and bonds only to O245. The vacancy has itself moved or spread, so that charge's energies and levels include a rearrangement, which the bare defect's may lack. Bare: In charge +2 the atoms ended in different forms in HSE06 and r²SCAN, so part of their difference is one of structure. With the passivant: In r²SCAN charge +3 lies 1.08 eV lower, by its relaxation alone, once the defect has moved to a site nearby, which isn't counted here. With the passivant: In HSE06 these atoms have left their sites in the clean stack, by up to 1.5 Å: in charge +3 and +2, O245. The energies and levels of such a charge include that rearrangement. With the passivant: In charge +2 and −1 the atoms ended in different forms in HSE06 and r²SCAN, so part of their difference is one of structure. With the passivant: In HSE06's charge −1 the stack has rebonded well beyond the defect, and an atom over 5 Å away has moved by over 1 Å. Its energy and levels include that rearrangement.", "HISS": -0.3, "r²SCAN": -0.76}, {"member": "at a depth of 1.9 Å (O228, which was bonded to three Al)", "note": "At mid-gap HSE06 has the charge +2 when bare, and +3 with the passivant. In HSE06's charge +3 the passivant has left the vacancy's neighbours, and bonds only to O116. That charge's energies and levels are those of the open vacancy with the passivant beside it. In HSE06's charge +2 the passivant has left the vacancy's neighbours, and bonds only to O116. That charge's energies and levels are those of the open vacancy with the passivant beside it. ", "HSE06": -0.43, "HISS": -0.63}, {"member": "at a depth of 5.0 Å (O63, which was bonded to three Al)", "note": "At mid-gap HSE06 has the charge +2 when bare, and +3 with the passivant. In HSE06's charge +3 the passivant has left the vacancy's neighbours, and bonds only to O116. The vacancy has itself moved or spread, so that charge's energies and levels include a rearrangement. In HSE06's charge +2 the passivant has left the vacancy's neighbours, and bonds only to O223. That charge's energies and levels are those of the open vacancy with the passivant beside it. This site's other passivants may count from the higher form, so their energies needn't compare with these. Bare: In HSE06's charge +2 the form given has rebonded, so that the defect left the site at which it was made, or spread into the glass. A level to a charge that stayed includes that rearrangement, which needn't be undone when the carrier returns. Bare: In HSE06 these atoms have left their sites in the clean stack, by up to 1.6 Å: in charge +1, O82 and O88. The energies and levels of such a charge include that rearrangement. Bare: In charge 0 the atoms ended in different forms in HSE06 and r²SCAN, so part of their difference is one of structure. Bare: In HSE06's charge +1 the stack has rebonded well beyond the defect, and an atom over 5 Å away has moved by over 1 Å. Its energy and levels include that rearrangement. Bare: In HSE06 the far atoms' potential fits the model of charge +2 and +1 poorly, so its correction is less sure. With the passivant: In HSE06 these atoms have left their sites in the clean stack, by up to 2.0 Å: in charge +3, O82, O88 and O183. The energies and levels of such a charge include that rearrangement. With the passivant: In HSE06's charge +3 the stack has rebonded well beyond the defect, and an atom over 5 Å away has moved by over 1 Å. Its energy and levels include that rearrangement. With the passivant: In HSE06 the far atoms' potential fits the model of charge +3 poorly, so its correction is less sure.", "r²SCAN": 0.03}]}, {"quantity": "the level +3/+2 with the passivant, in eV over the valence edge of amorphous HfO₂", "methods_and_checks": ["Plane-wave PAW DFT, with waves that fade out about a cutoff of 510 eV and end at 561, the one k-point (¼, ¼, ¼) and 0.01 eV of Gaussian smearing. The meta-GGA r²SCAN and the screened hybrid HSE06 each relaxed all the atoms, at a fixed lattice. The learned potential PET-MAD proposed the forms. Each defect is in its lowest held charge, and a group such as OH is whole unless a note says otherwise. A layer's band edges are calculated apart, in the same functional on a k-mesh, and lined up by the potential at its inner atoms. They are the bulk material's, and lack a thin layer's confinement, though a monolayer's are those of the lone sheet. A crystal's have r²SCAN's shift from spin–orbit coupling, which nothing else has, and a glass's lie in the tails of its bands. Against 10 measured activation energies of H₂'s reaction with dangling bonds and of the H's loss, with zero-point terms, HSE06 was 0.35 eV off on average (16% of their size). That missed our marks, but beat predicting no change between like cases. The others' mean misses were: HISS 0.36 eV (17%), r²SCAN 0.39 eV (18%). At the Si and Ge of a channel, its barriers counted from H₂ in the gas were on average 0.33 eV too low (21%), and its energies to free an H atom 0.48 eV too high (18%). Some of the measured barriers count from H₂ dissolved in the oxide, which could move that first error by 0.1 eV (6%) either way. Those are all in Si, SiGe, SiC or SiO₂, and no other material's, passivant's or step's energy was checked. r²SCAN's anharmonic X–H stretches were on average 2.6% from 12 measured ones, some of them on free surfaces. That failed our check, as it did no better between like cases than predicting no change. Against 10 measured levels of dangling bonds at Si and SiC under SiO₂, HSE06 was 0.58 eV off on average (28% of the gap). That failed our check, as it did no better between like cases than predicting no change. On Si its +1/0 levels were on average 0.31 eV too low (28%), and its 0/−1 levels 0.13 eV too high (12%). On SiC those of a C adatom over a second-layer C, which may not be the measured centre, were 2.01 eV too high (62%). Against 46 measured levels of main-group defects in bulk crystals, placed in the middle of such stacks' channels, HSE06 gave a value for 43, and was 0.13 eV off on average (7% of the gap). That missed our marks, but beat predicting no change between like cases. Against 24 measured levels of transition metals placed likewise, HSE06 was 0.18 eV off on average (13% of the gap). That passed our check. Against 9 measured levels in insulators, which are less surely assigned, HSE06 gave a value for 7, and was 0.54 eV off on average (8% of the insulator's calculated gap), mostly too low. That missed our marks, but beat predicting no change between like cases. Against 36 measured valence offsets at insulators, HSE06 was 0.73 eV off on average (36% of their size), mostly too low. That missed our marks, but beat predicting no change between like cases. HSE06's isotropic hyperfine couplings were a median of 22% from 9 measured ones. That missed our marks, but beat predicting no change between like cases. For amorphous HfO₂ on amorphous Al₂O₃, the HSE06 barrier for electrons from amorphous HfO₂ into amorphous Al₂O₃, as a mean over its interfaces, is 0.35 eV (126%) under the difference of their measured barriers on Si, and has the opposite sign, so which side's band edge is the higher is probably wrong here."], "members": [{"member": "at a depth of 0.1 Å (O88, which was bonded to two Al and one Hf)", "note": "In HSE06 these two charges are never the lowest together. In HSE06's charge +3 the passivant has left the vacancy's neighbours, and bonds only to O82. That charge's energies and levels are those of the open vacancy with the passivant beside it. In HSE06's charge +2 the passivant has left the vacancy's neighbours, and bonds only to O82. That charge's energies and levels are those of the open vacancy with the passivant beside it. Bare: In charge +1 the atoms ended in different forms in HSE06 and r²SCAN, so part of their difference is one of structure. With the passivant: In charge +3 the atoms ended in different forms in HSE06 and r²SCAN, so part of their difference is one of structure.", "HSE06": 4.88, "HISS": 5.55, "TASK": 4.31, "r²SCAN": 4.01}, {"member": "at a depth of 0.9 Å (O201, which was bonded to two Al and one Hf)", "note": "In HSE06 these two charges are never the lowest together. In HSE06's charge +3 the passivant has left the vacancy's neighbours, and bonds only to O245. The vacancy has itself moved or spread, so that charge's energies and levels include a rearrangement, which the bare defect's may lack. In HSE06's charge +2 the passivant has left the vacancy's neighbours, and bonds only to O245. The vacancy has itself moved or spread, so that charge's energies and levels include a rearrangement, which the bare defect's may lack. Bare: In charge +2 the atoms ended in different forms in HSE06 and r²SCAN, so part of their difference is one of structure. With the passivant: In r²SCAN charge +3 lies 1.08 eV lower, by its relaxation alone, once the defect has moved to a site nearby, which isn't counted here. With the passivant: In HSE06 these atoms have left their sites in the clean stack, by up to 1.5 Å: in charge +3 and +2, O245. The energies and levels of such a charge include that rearrangement. With the passivant: In charge +2 and −1 the atoms ended in different forms in HSE06 and r²SCAN, so part of their difference is one of structure. With the passivant: In HSE06's charge −1 the stack has rebonded well beyond the defect, and an atom over 5 Å away has moved by over 1 Å. Its energy and levels include that rearrangement.", "HSE06": 4.02, "HISS": 4.59, "TASK": 3.63, "r²SCAN": 3.07}, {"member": "at a depth of 1.9 Å (O228, which was bonded to three Al)", "note": "In HSE06 these two charges are never the lowest together. In HSE06's charge +3 the passivant has left the vacancy's neighbours, and bonds only to O116. That charge's energies and levels are those of the open vacancy with the passivant beside it. In HSE06's charge +2 the passivant has left the vacancy's neighbours, and bonds only to O116. That charge's energies and levels are those of the open vacancy with the passivant beside it. ", "HSE06": 4.66, "HISS": 5.36, "TASK": 4.16, "r²SCAN": 3.8}, {"member": "at a depth of 5.0 Å (O63, which was bonded to three Al)", "note": "In HSE06 these two charges are never the lowest together. In HSE06's charge +3 the passivant has left the vacancy's neighbours, and bonds only to O116. The vacancy has itself moved or spread, so that charge's energies and levels include a rearrangement. In HSE06's charge +2 the passivant has left the vacancy's neighbours, and bonds only to O223. That charge's energies and levels are those of the open vacancy with the passivant beside it. This site's other passivants may count from the higher form, so their energies needn't compare with these. Bare: In HSE06's charge +2 the form given has rebonded, so that the defect left the site at which it was made, or spread into the glass. A level to a charge that stayed includes that rearrangement, which needn't be undone when the carrier returns. Bare: In HSE06 these atoms have left their sites in the clean stack, by up to 1.6 Å: in charge +1, O82 and O88. The energies and levels of such a charge include that rearrangement. Bare: In charge 0 the atoms ended in different forms in HSE06 and r²SCAN, so part of their difference is one of structure. Bare: In HSE06's charge +1 the stack has rebonded well beyond the defect, and an atom over 5 Å away has moved by over 1 Å. Its energy and levels include that rearrangement. Bare: In HSE06 the far atoms' potential fits the model of charge +2 and +1 poorly, so its correction is less sure. With the passivant: In HSE06 these atoms have left their sites in the clean stack, by up to 2.0 Å: in charge +3, O82, O88 and O183. The energies and levels of such a charge include that rearrangement. With the passivant: In HSE06's charge +3 the stack has rebonded well beyond the defect, and an atom over 5 Å away has moved by over 1 Å. Its energy and levels include that rearrangement. With the passivant: In HSE06 the far atoms' potential fits the model of charge +3 poorly, so its correction is less sure.", "HSE06": 6.0, "HISS": 6.83, "TASK": 5.18, "r²SCAN": 5.1}], "agreement": {"margin": 0.05, "HISS against HSE06": {"on_each_member's_sign": {"agree": 4, "disagree": 0}, "on_each_pair's_order": {"agree": 6, "disagree": 0}, "mean_difference": 0.693, "mean_absolute_difference_as_percent_of_the_mean_size": 14.2, "mean_absolute_difference_in_changes_between_members_as_percent_of_their_mean_size": 13.1}, "TASK against HSE06": {"on_each_member's_sign": {"agree": 4, "disagree": 0}, "on_each_pair's_order": {"agree": 6, "disagree": 0}, "mean_difference": -0.57, "mean_absolute_difference_as_percent_of_the_mean_size": 11.7, "mean_absolute_difference_in_changes_between_members_as_percent_of_their_mean_size": 22.1}, "r²SCAN against HSE06": {"on_each_member's_sign": {"agree": 4, "disagree": 0}, "on_each_pair's_order": {"agree": 6, "disagree": 0}, "mean_difference": -0.895, "mean_absolute_difference_as_percent_of_the_mean_size": 18.3, "mean_absolute_difference_in_changes_between_members_as_percent_of_their_mean_size": 4.9}}}, {"quantity": "the level +3/+1 with the passivant, in eV over the valence edge of amorphous HfO₂", "methods_and_checks": ["Plane-wave PAW DFT, with waves that fade out about a cutoff of 510 eV and end at 561, the one k-point (¼, ¼, ¼) and 0.01 eV of Gaussian smearing. The meta-GGA r²SCAN and the screened hybrid HSE06 each relaxed all the atoms, at a fixed lattice. The learned potential PET-MAD proposed the forms. Each defect is in its lowest held charge, and a group such as OH is whole unless a note says otherwise. A layer's band edges are calculated apart, in the same functional on a k-mesh, and lined up by the potential at its inner atoms. They are the bulk material's, and lack a thin layer's confinement, though a monolayer's are those of the lone sheet. A crystal's have r²SCAN's shift from spin–orbit coupling, which nothing else has, and a glass's lie in the tails of its bands. Against 10 measured activation energies of H₂'s reaction with dangling bonds and of the H's loss, with zero-point terms, HSE06 was 0.35 eV off on average (16% of their size). That missed our marks, but beat predicting no change between like cases. The others' mean misses were: HISS 0.36 eV (17%), r²SCAN 0.39 eV (18%). At the Si and Ge of a channel, its barriers counted from H₂ in the gas were on average 0.33 eV too low (21%), and its energies to free an H atom 0.48 eV too high (18%). Some of the measured barriers count from H₂ dissolved in the oxide, which could move that first error by 0.1 eV (6%) either way. Those are all in Si, SiGe, SiC or SiO₂, and no other material's, passivant's or step's energy was checked. r²SCAN's anharmonic X–H stretches were on average 2.6% from 12 measured ones, some of them on free surfaces. That failed our check, as it did no better between like cases than predicting no change. Against 10 measured levels of dangling bonds at Si and SiC under SiO₂, HSE06 was 0.58 eV off on average (28% of the gap). That failed our check, as it did no better between like cases than predicting no change. On Si its +1/0 levels were on average 0.31 eV too low (28%), and its 0/−1 levels 0.13 eV too high (12%). On SiC those of a C adatom over a second-layer C, which may not be the measured centre, were 2.01 eV too high (62%). Against 46 measured levels of main-group defects in bulk crystals, placed in the middle of such stacks' channels, HSE06 gave a value for 43, and was 0.13 eV off on average (7% of the gap). That missed our marks, but beat predicting no change between like cases. Against 24 measured levels of transition metals placed likewise, HSE06 was 0.18 eV off on average (13% of the gap). That passed our check. Against 9 measured levels in insulators, which are less surely assigned, HSE06 gave a value for 7, and was 0.54 eV off on average (8% of the insulator's calculated gap), mostly too low. That missed our marks, but beat predicting no change between like cases. Against 36 measured valence offsets at insulators, HSE06 was 0.73 eV off on average (36% of their size), mostly too low. That missed our marks, but beat predicting no change between like cases. HSE06's isotropic hyperfine couplings were a median of 22% from 9 measured ones. That missed our marks, but beat predicting no change between like cases. For amorphous HfO₂ on amorphous Al₂O₃, the HSE06 barrier for electrons from amorphous HfO₂ into amorphous Al₂O₃, as a mean over its interfaces, is 0.35 eV (126%) under the difference of their measured barriers on Si, and has the opposite sign, so which side's band edge is the higher is probably wrong here."], "members": [{"member": "at a depth of 0.1 Å (O88, which was bonded to two Al and one Hf)", "note": "In HSE06's charge +3 the passivant has left the vacancy's neighbours, and bonds only to O82. That charge's energies and levels are those of the open vacancy with the passivant beside it. In HSE06's charge +2 the passivant has left the vacancy's neighbours, and bonds only to O82. That charge's energies and levels are those of the open vacancy with the passivant beside it. Bare: In charge +1 the atoms ended in different forms in HSE06 and r²SCAN, so part of their difference is one of structure. With the passivant: In charge +3 the atoms ended in different forms in HSE06 and r²SCAN, so part of their difference is one of structure.", "HSE06": 3.49, "HISS": 4.05, "TASK": 2.82, "r²SCAN": 2.62}, {"member": "at a depth of 0.9 Å (O201, which was bonded to two Al and one Hf)", "note": "In HSE06's charge +3 the passivant has left the vacancy's neighbours, and bonds only to O245. The vacancy has itself moved or spread, so that charge's energies and levels include a rearrangement, which the bare defect's may lack. In HSE06's charge +2 the passivant has left the vacancy's neighbours, and bonds only to O245. The vacancy has itself moved or spread, so that charge's energies and levels include a rearrangement, which the bare defect's may lack. Bare: In charge +2 the atoms ended in different forms in HSE06 and r²SCAN, so part of their difference is one of structure. With the passivant: In r²SCAN charge +3 lies 1.08 eV lower, by its relaxation alone, once the defect has moved to a site nearby, which isn't counted here. With the passivant: In HSE06 these atoms have left their sites in the clean stack, by up to 1.5 Å: in charge +3 and +2, O245. The energies and levels of such a charge include that rearrangement. With the passivant: In charge +2 and −1 the atoms ended in different forms in HSE06 and r²SCAN, so part of their difference is one of structure. With the passivant: In HSE06's charge −1 the stack has rebonded well beyond the defect, and an atom over 5 Å away has moved by over 1 Å. Its energy and levels include that rearrangement.", "HSE06": 2.53, "HISS": 3.1, "TASK": 1.63, "r²SCAN": 1.62}, {"member": "at a depth of 1.9 Å (O228, which was bonded to three Al)", "note": "In HSE06's charge +3 the passivant has left the vacancy's neighbours, and bonds only to O116. That charge's energies and levels are those of the open vacancy with the passivant beside it. In HSE06's charge +2 the passivant has left the vacancy's neighbours, and bonds only to O116. That charge's energies and levels are those of the open vacancy with the passivant beside it. ", "HSE06": 2.96, "HISS": 3.51, "TASK": 2.29, "r²SCAN": 2.11}, {"member": "at a depth of 5.0 Å (O63, which was bonded to three Al)", "note": "In HSE06's charge +3 the passivant has left the vacancy's neighbours, and bonds only to O116. The vacancy has itself moved or spread, so that charge's energies and levels include a rearrangement. In HSE06's charge +2 the passivant has left the vacancy's neighbours, and bonds only to O223. That charge's energies and levels are those of the open vacancy with the passivant beside it. This site's other passivants may count from the higher form, so their energies needn't compare with these. Bare: In HSE06's charge +2 the form given has rebonded, so that the defect left the site at which it was made, or spread into the glass. A level to a charge that stayed includes that rearrangement, which needn't be undone when the carrier returns. Bare: In HSE06 these atoms have left their sites in the clean stack, by up to 1.6 Å: in charge +1, O82 and O88. The energies and levels of such a charge include that rearrangement. Bare: In charge 0 the atoms ended in different forms in HSE06 and r²SCAN, so part of their difference is one of structure. Bare: In HSE06's charge +1 the stack has rebonded well beyond the defect, and an atom over 5 Å away has moved by over 1 Å. Its energy and levels include that rearrangement. Bare: In HSE06 the far atoms' potential fits the model of charge +2 and +1 poorly, so its correction is less sure. With the passivant: In HSE06 these atoms have left their sites in the clean stack, by up to 2.0 Å: in charge +3, O82, O88 and O183. The energies and levels of such a charge include that rearrangement. With the passivant: In HSE06's charge +3 the stack has rebonded well beyond the defect, and an atom over 5 Å away has moved by over 1 Å. Its energy and levels include that rearrangement. With the passivant: In HSE06 the far atoms' potential fits the model of charge +3 poorly, so its correction is less sure.", "HSE06": 3.24, "HISS": 3.85, "TASK": 2.43, "r²SCAN": 2.4}], "agreement": {"margin": 0.05, "HISS against HSE06": {"on_each_member's_sign": {"agree": 4, "disagree": 0}, "on_each_pair's_order": {"agree": 6, "disagree": 0}, "mean_difference": 0.572, "mean_absolute_difference_as_percent_of_the_mean_size": 18.7, "mean_absolute_difference_in_changes_between_members_as_percent_of_their_mean_size": 6.0}, "TASK against HSE06": {"on_each_member's_sign": {"agree": 4, "disagree": 0}, "on_each_pair's_order": {"agree": 6, "disagree": 0}, "mean_difference": -0.763, "mean_absolute_difference_as_percent_of_the_mean_size": 25.0, "mean_absolute_difference_in_changes_between_members_as_percent_of_their_mean_size": 26.3}, "r²SCAN against HSE06": {"on_each_member's_sign": {"agree": 4, "disagree": 0}, "on_each_pair's_order": {"agree": 6, "disagree": 0}, "mean_difference": -0.868, "mean_absolute_difference_as_percent_of_the_mean_size": 28.4, "mean_absolute_difference_in_changes_between_members_as_percent_of_their_mean_size": 7.3}}}, {"quantity": "the level +2/+1 with the passivant, in eV over the valence edge of amorphous HfO₂", "methods_and_checks": ["Plane-wave PAW DFT, with waves that fade out about a cutoff of 510 eV and end at 561, the one k-point (¼, ¼, ¼) and 0.01 eV of Gaussian smearing. The meta-GGA r²SCAN and the screened hybrid HSE06 each relaxed all the atoms, at a fixed lattice. The learned potential PET-MAD proposed the forms. Each defect is in its lowest held charge, and a group such as OH is whole unless a note says otherwise. A layer's band edges are calculated apart, in the same functional on a k-mesh, and lined up by the potential at its inner atoms. They are the bulk material's, and lack a thin layer's confinement, though a monolayer's are those of the lone sheet. A crystal's have r²SCAN's shift from spin–orbit coupling, which nothing else has, and a glass's lie in the tails of its bands. Against 10 measured activation energies of H₂'s reaction with dangling bonds and of the H's loss, with zero-point terms, HSE06 was 0.35 eV off on average (16% of their size). That missed our marks, but beat predicting no change between like cases. The others' mean misses were: HISS 0.36 eV (17%), r²SCAN 0.39 eV (18%). At the Si and Ge of a channel, its barriers counted from H₂ in the gas were on average 0.33 eV too low (21%), and its energies to free an H atom 0.48 eV too high (18%). Some of the measured barriers count from H₂ dissolved in the oxide, which could move that first error by 0.1 eV (6%) either way. Those are all in Si, SiGe, SiC or SiO₂, and no other material's, passivant's or step's energy was checked. r²SCAN's anharmonic X–H stretches were on average 2.6% from 12 measured ones, some of them on free surfaces. That failed our check, as it did no better between like cases than predicting no change. Against 10 measured levels of dangling bonds at Si and SiC under SiO₂, HSE06 was 0.58 eV off on average (28% of the gap). That failed our check, as it did no better between like cases than predicting no change. On Si its +1/0 levels were on average 0.31 eV too low (28%), and its 0/−1 levels 0.13 eV too high (12%). On SiC those of a C adatom over a second-layer C, which may not be the measured centre, were 2.01 eV too high (62%). Against 46 measured levels of main-group defects in bulk crystals, placed in the middle of such stacks' channels, HSE06 gave a value for 43, and was 0.13 eV off on average (7% of the gap). That missed our marks, but beat predicting no change between like cases. Against 24 measured levels of transition metals placed likewise, HSE06 was 0.18 eV off on average (13% of the gap). That passed our check. Against 9 measured levels in insulators, which are less surely assigned, HSE06 gave a value for 7, and was 0.54 eV off on average (8% of the insulator's calculated gap), mostly too low. That missed our marks, but beat predicting no change between like cases. Against 36 measured valence offsets at insulators, HSE06 was 0.73 eV off on average (36% of their size), mostly too low. That missed our marks, but beat predicting no change between like cases. HSE06's isotropic hyperfine couplings were a median of 22% from 9 measured ones. That missed our marks, but beat predicting no change between like cases. For amorphous HfO₂ on amorphous Al₂O₃, the HSE06 barrier for electrons from amorphous HfO₂ into amorphous Al₂O₃, as a mean over its interfaces, is 0.35 eV (126%) under the difference of their measured barriers on Si, and has the opposite sign, so which side's band edge is the higher is probably wrong here."], "members": [{"member": "at a depth of 0.1 Å (O88, which was bonded to two Al and one Hf)", "note": "In HSE06 these two charges are never the lowest together. In HSE06's charge +3 the passivant has left the vacancy's neighbours, and bonds only to O82. That charge's energies and levels are those of the open vacancy with the passivant beside it. In HSE06's charge +2 the passivant has left the vacancy's neighbours, and bonds only to O82. That charge's energies and levels are those of the open vacancy with the passivant beside it. Bare: In charge +1 the atoms ended in different forms in HSE06 and r²SCAN, so part of their difference is one of structure. With the passivant: In charge +3 the atoms ended in different forms in HSE06 and r²SCAN, so part of their difference is one of structure.", "HSE06": 2.09, "HISS": 2.55, "TASK": 1.34, "r²SCAN": 1.22}, {"member": "at a depth of 0.9 Å (O201, which was bonded to two Al and one Hf)", "note": "In HSE06 these two charges are never the lowest together. In HSE06's charge +3 the passivant has left the vacancy's neighbours, and bonds only to O245. The vacancy has itself moved or spread, so that charge's energies and levels include a rearrangement, which the bare defect's may lack. In HSE06's charge +2 the passivant has left the vacancy's neighbours, and bonds only to O245. The vacancy has itself moved or spread, so that charge's energies and levels include a rearrangement, which the bare defect's may lack. Bare: In charge +2 the atoms ended in different forms in HSE06 and r²SCAN, so part of their difference is one of structure. With the passivant: In r²SCAN charge +3 lies 1.08 eV lower, by its relaxation alone, once the defect has moved to a site nearby, which isn't counted here. With the passivant: In HSE06 these atoms have left their sites in the clean stack, by up to 1.5 Å: in charge +3 and +2, O245. The energies and levels of such a charge include that rearrangement. With the passivant: In charge +2 and −1 the atoms ended in different forms in HSE06 and r²SCAN, so part of their difference is one of structure. With the passivant: In HSE06's charge −1 the stack has rebonded well beyond the defect, and an atom over 5 Å away has moved by over 1 Å. Its energy and levels include that rearrangement.", "HSE06": 1.04, "HISS": 1.62, "TASK": -0.38, "r²SCAN": 0.18}, {"member": "at a depth of 1.9 Å (O228, which was bonded to three Al)", "note": "In HSE06 these two charges are never the lowest together. In HSE06's charge +3 the passivant has left the vacancy's neighbours, and bonds only to O116. That charge's energies and levels are those of the open vacancy with the passivant beside it. In HSE06's charge +2 the passivant has left the vacancy's neighbours, and bonds only to O116. That charge's energies and levels are those of the open vacancy with the passivant beside it. ", "HSE06": 1.26, "HISS": 1.67, "TASK": 0.42, "r²SCAN": 0.43}, {"member": "at a depth of 5.0 Å (O63, which was bonded to three Al)", "note": "In HSE06 these two charges are never the lowest together. In HSE06's charge +3 the passivant has left the vacancy's neighbours, and bonds only to O116. The vacancy has itself moved or spread, so that charge's energies and levels include a rearrangement. In HSE06's charge +2 the passivant has left the vacancy's neighbours, and bonds only to O223. That charge's energies and levels are those of the open vacancy with the passivant beside it. This site's other passivants may count from the higher form, so their energies needn't compare with these. Bare: In HSE06's charge +2 the form given has rebonded, so that the defect left the site at which it was made, or spread into the glass. A level to a charge that stayed includes that rearrangement, which needn't be undone when the carrier returns. Bare: In HSE06 these atoms have left their sites in the clean stack, by up to 1.6 Å: in charge +1, O82 and O88. The energies and levels of such a charge include that rearrangement. Bare: In charge 0 the atoms ended in different forms in HSE06 and r²SCAN, so part of their difference is one of structure. Bare: In HSE06's charge +1 the stack has rebonded well beyond the defect, and an atom over 5 Å away has moved by over 1 Å. Its energy and levels include that rearrangement. Bare: In HSE06 the far atoms' potential fits the model of charge +2 and +1 poorly, so its correction is less sure. With the passivant: In HSE06 these atoms have left their sites in the clean stack, by up to 2.0 Å: in charge +3, O82, O88 and O183. The energies and levels of such a charge include that rearrangement. With the passivant: In HSE06's charge +3 the stack has rebonded well beyond the defect, and an atom over 5 Å away has moved by over 1 Å. Its energy and levels include that rearrangement. With the passivant: In HSE06 the far atoms' potential fits the model of charge +3 poorly, so its correction is less sure.", "HSE06": 0.49, "HISS": 0.86, "TASK": -0.32, "r²SCAN": -0.31}], "agreement": {"margin": 0.05, "HISS against HSE06": {"on_each_member's_sign": {"agree": 4, "disagree": 0}, "on_each_pair's_order": {"agree": 5, "disagree": 0, "too_close_to_tell": 1}, "mean_difference": 0.455, "mean_absolute_difference_as_percent_of_the_mean_size": 37.3, "mean_absolute_difference_in_changes_between_members_as_percent_of_their_mean_size": 13.5}, "TASK against HSE06": {"on_each_member's_sign": {"agree": 2, "disagree": 2}, "on_each_pair's_order": {"agree": 5, "disagree": 1}, "mean_difference": -0.955, "mean_absolute_difference_as_percent_of_the_mean_size": 78.3, "mean_absolute_difference_in_changes_between_members_as_percent_of_their_mean_size": 40.6}, "r²SCAN against HSE06": {"on_each_member's_sign": {"agree": 3, "disagree": 1}, "on_each_pair's_order": {"agree": 6, "disagree": 0}, "mean_difference": -0.84, "mean_absolute_difference_as_percent_of_the_mean_size": 68.9, "mean_absolute_difference_in_changes_between_members_as_percent_of_their_mean_size": 4.8}}}, {"quantity": "the level +1/0 with the passivant, in eV over the valence edge of amorphous HfO₂", "methods_and_checks": ["Plane-wave PAW DFT, with waves that fade out about a cutoff of 510 eV and end at 561, the one k-point (¼, ¼, ¼) and 0.01 eV of Gaussian smearing. The meta-GGA r²SCAN and the screened hybrid HSE06 each relaxed all the atoms, at a fixed lattice. The learned potential PET-MAD proposed the forms. Each defect is in its lowest held charge, and a group such as OH is whole unless a note says otherwise. A layer's band edges are calculated apart, in the same functional on a k-mesh, and lined up by the potential at its inner atoms. They are the bulk material's, and lack a thin layer's confinement, though a monolayer's are those of the lone sheet. A crystal's have r²SCAN's shift from spin–orbit coupling, which nothing else has, and a glass's lie in the tails of its bands. Against 10 measured activation energies of H₂'s reaction with dangling bonds and of the H's loss, with zero-point terms, HSE06 was 0.35 eV off on average (16% of their size). That missed our marks, but beat predicting no change between like cases. The others' mean misses were: HISS 0.36 eV (17%), r²SCAN 0.39 eV (18%). At the Si and Ge of a channel, its barriers counted from H₂ in the gas were on average 0.33 eV too low (21%), and its energies to free an H atom 0.48 eV too high (18%). Some of the measured barriers count from H₂ dissolved in the oxide, which could move that first error by 0.1 eV (6%) either way. Those are all in Si, SiGe, SiC or SiO₂, and no other material's, passivant's or step's energy was checked. r²SCAN's anharmonic X–H stretches were on average 2.6% from 12 measured ones, some of them on free surfaces. That failed our check, as it did no better between like cases than predicting no change. Against 10 measured levels of dangling bonds at Si and SiC under SiO₂, HSE06 was 0.58 eV off on average (28% of the gap). That failed our check, as it did no better between like cases than predicting no change. On Si its +1/0 levels were on average 0.31 eV too low (28%), and its 0/−1 levels 0.13 eV too high (12%). On SiC those of a C adatom over a second-layer C, which may not be the measured centre, were 2.01 eV too high (62%). Against 46 measured levels of main-group defects in bulk crystals, placed in the middle of such stacks' channels, HSE06 gave a value for 43, and was 0.13 eV off on average (7% of the gap). That missed our marks, but beat predicting no change between like cases. Against 24 measured levels of transition metals placed likewise, HSE06 was 0.18 eV off on average (13% of the gap). That passed our check. Against 9 measured levels in insulators, which are less surely assigned, HSE06 gave a value for 7, and was 0.54 eV off on average (8% of the insulator's calculated gap), mostly too low. That missed our marks, but beat predicting no change between like cases. Against 36 measured valence offsets at insulators, HSE06 was 0.73 eV off on average (36% of their size), mostly too low. That missed our marks, but beat predicting no change between like cases. HSE06's isotropic hyperfine couplings were a median of 22% from 9 measured ones. That missed our marks, but beat predicting no change between like cases. For amorphous HfO₂ on amorphous Al₂O₃, the HSE06 barrier for electrons from amorphous HfO₂ into amorphous Al₂O₃, as a mean over its interfaces, is 0.35 eV (126%) under the difference of their measured barriers on Si, and has the opposite sign, so which side's band edge is the higher is probably wrong here."], "members": [{"member": "at a depth of 0.1 Å (O88, which was bonded to two Al and one Hf)", "note": "In HSE06 these two charges are never the lowest together. In HSE06's charge +3 the passivant has left the vacancy's neighbours, and bonds only to O82. That charge's energies and levels are those of the open vacancy with the passivant beside it. In HSE06's charge +2 the passivant has left the vacancy's neighbours, and bonds only to O82. That charge's energies and levels are those of the open vacancy with the passivant beside it. Bare: In charge +1 the atoms ended in different forms in HSE06 and r²SCAN, so part of their difference is one of structure. With the passivant: In charge +3 the atoms ended in different forms in HSE06 and r²SCAN, so part of their difference is one of structure.", "HSE06": 5.66, "HISS": 6.41, "TASK": 5.19, "r²SCAN": 4.82}, {"member": "at a depth of 0.9 Å (O201, which was bonded to two Al and one Hf)", "note": "In HSE06 these two charges are never the lowest together. In HSE06's charge +3 the passivant has left the vacancy's neighbours, and bonds only to O245. The vacancy has itself moved or spread, so that charge's energies and levels include a rearrangement, which the bare defect's may lack. In HSE06's charge +2 the passivant has left the vacancy's neighbours, and bonds only to O245. The vacancy has itself moved or spread, so that charge's energies and levels include a rearrangement, which the bare defect's may lack. Bare: In charge +2 the atoms ended in different forms in HSE06 and r²SCAN, so part of their difference is one of structure. With the passivant: In r²SCAN charge +3 lies 1.08 eV lower, by its relaxation alone, once the defect has moved to a site nearby, which isn't counted here. With the passivant: In HSE06 these atoms have left their sites in the clean stack, by up to 1.5 Å: in charge +3 and +2, O245. The energies and levels of such a charge include that rearrangement. With the passivant: In charge +2 and −1 the atoms ended in different forms in HSE06 and r²SCAN, so part of their difference is one of structure. With the passivant: In HSE06's charge −1 the stack has rebonded well beyond the defect, and an atom over 5 Å away has moved by over 1 Å. Its energy and levels include that rearrangement.", "HSE06": 5.01, "HISS": 5.63, "TASK": 4.78, "r²SCAN": 4.2}, {"member": "at a depth of 5.0 Å (O63, which was bonded to three Al)", "note": "In HSE06 these two charges are never the lowest together. In HSE06's charge +3 the passivant has left the vacancy's neighbours, and bonds only to O116. The vacancy has itself moved or spread, so that charge's energies and levels include a rearrangement. In HSE06's charge +2 the passivant has left the vacancy's neighbours, and bonds only to O223. That charge's energies and levels are those of the open vacancy with the passivant beside it. This site's other passivants may count from the higher form, so their energies needn't compare with these. Bare: In HSE06's charge +2 the form given has rebonded, so that the defect left the site at which it was made, or spread into the glass. A level to a charge that stayed includes that rearrangement, which needn't be undone when the carrier returns. Bare: In HSE06 these atoms have left their sites in the clean stack, by up to 1.6 Å: in charge +1, O82 and O88. The energies and levels of such a charge include that rearrangement. Bare: In charge 0 the atoms ended in different forms in HSE06 and r²SCAN, so part of their difference is one of structure. Bare: In HSE06's charge +1 the stack has rebonded well beyond the defect, and an atom over 5 Å away has moved by over 1 Å. Its energy and levels include that rearrangement. Bare: In HSE06 the far atoms' potential fits the model of charge +2 and +1 poorly, so its correction is less sure. With the passivant: In HSE06 these atoms have left their sites in the clean stack, by up to 2.0 Å: in charge +3, O82, O88 and O183. The energies and levels of such a charge include that rearrangement. With the passivant: In HSE06's charge +3 the stack has rebonded well beyond the defect, and an atom over 5 Å away has moved by over 1 Å. Its energy and levels include that rearrangement. With the passivant: In HSE06 the far atoms' potential fits the model of charge +3 poorly, so its correction is less sure.", "HSE06": 4.8, "HISS": 5.55, "TASK": 4.23, "r²SCAN": 3.9}], "agreement": {"margin": 0.05, "HISS against HSE06": {"on_each_member's_sign": {"agree": 3, "disagree": 0}, "on_each_pair's_order": {"agree": 3, "disagree": 0}, "mean_difference": 0.707, "mean_absolute_difference_as_percent_of_the_mean_size": 13.7, "mean_absolute_difference_in_changes_between_members_as_percent_of_their_mean_size": 15.1}, "TASK against HSE06": {"on_each_member's_sign": {"agree": 3, "disagree": 0}, "on_each_pair's_order": {"agree": 3, "disagree": 0}, "mean_difference": -0.423, "mean_absolute_difference_as_percent_of_the_mean_size": 8.2, "mean_absolute_difference_in_changes_between_members_as_percent_of_their_mean_size": 39.5}, "r²SCAN against HSE06": {"on_each_member's_sign": {"agree": 3, "disagree": 0}, "on_each_pair's_order": {"agree": 3, "disagree": 0}, "mean_difference": -0.85, "mean_absolute_difference_as_percent_of_the_mean_size": 16.5, "mean_absolute_difference_in_changes_between_members_as_percent_of_their_mean_size": 10.5}}}, {"quantity": "the level +1/−1 with the passivant, in eV over the valence edge of amorphous HfO₂", "methods_and_checks": ["Plane-wave PAW DFT, with waves that fade out about a cutoff of 510 eV and end at 561, the one k-point (¼, ¼, ¼) and 0.01 eV of Gaussian smearing. The meta-GGA r²SCAN and the screened hybrid HSE06 each relaxed all the atoms, at a fixed lattice. The learned potential PET-MAD proposed the forms. Each defect is in its lowest held charge, and a group such as OH is whole unless a note says otherwise. A layer's band edges are calculated apart, in the same functional on a k-mesh, and lined up by the potential at its inner atoms. They are the bulk material's, and lack a thin layer's confinement, though a monolayer's are those of the lone sheet. A crystal's have r²SCAN's shift from spin–orbit coupling, which nothing else has, and a glass's lie in the tails of its bands. Against 10 measured activation energies of H₂'s reaction with dangling bonds and of the H's loss, with zero-point terms, HSE06 was 0.35 eV off on average (16% of their size). That missed our marks, but beat predicting no change between like cases. The others' mean misses were: HISS 0.36 eV (17%), r²SCAN 0.39 eV (18%). At the Si and Ge of a channel, its barriers counted from H₂ in the gas were on average 0.33 eV too low (21%), and its energies to free an H atom 0.48 eV too high (18%). Some of the measured barriers count from H₂ dissolved in the oxide, which could move that first error by 0.1 eV (6%) either way. Those are all in Si, SiGe, SiC or SiO₂, and no other material's, passivant's or step's energy was checked. r²SCAN's anharmonic X–H stretches were on average 2.6% from 12 measured ones, some of them on free surfaces. That failed our check, as it did no better between like cases than predicting no change. Against 10 measured levels of dangling bonds at Si and SiC under SiO₂, HSE06 was 0.58 eV off on average (28% of the gap). That failed our check, as it did no better between like cases than predicting no change. On Si its +1/0 levels were on average 0.31 eV too low (28%), and its 0/−1 levels 0.13 eV too high (12%). On SiC those of a C adatom over a second-layer C, which may not be the measured centre, were 2.01 eV too high (62%). Against 46 measured levels of main-group defects in bulk crystals, placed in the middle of such stacks' channels, HSE06 gave a value for 43, and was 0.13 eV off on average (7% of the gap). That missed our marks, but beat predicting no change between like cases. Against 24 measured levels of transition metals placed likewise, HSE06 was 0.18 eV off on average (13% of the gap). That passed our check. Against 9 measured levels in insulators, which are less surely assigned, HSE06 gave a value for 7, and was 0.54 eV off on average (8% of the insulator's calculated gap), mostly too low. That missed our marks, but beat predicting no change between like cases. Against 36 measured valence offsets at insulators, HSE06 was 0.73 eV off on average (36% of their size), mostly too low. That missed our marks, but beat predicting no change between like cases. HSE06's isotropic hyperfine couplings were a median of 22% from 9 measured ones. That missed our marks, but beat predicting no change between like cases. For amorphous HfO₂ on amorphous Al₂O₃, the HSE06 barrier for electrons from amorphous HfO₂ into amorphous Al₂O₃, as a mean over its interfaces, is 0.35 eV (126%) under the difference of their measured barriers on Si, and has the opposite sign, so which side's band edge is the higher is probably wrong here."], "members": [{"member": "at a depth of 0.1 Å (O88, which was bonded to two Al and one Hf)", "note": "In HSE06's charge +3 the passivant has left the vacancy's neighbours, and bonds only to O82. That charge's energies and levels are those of the open vacancy with the passivant beside it. In HSE06's charge +2 the passivant has left the vacancy's neighbours, and bonds only to O82. That charge's energies and levels are those of the open vacancy with the passivant beside it. Bare: In charge +1 the atoms ended in different forms in HSE06 and r²SCAN, so part of their difference is one of structure. With the passivant: In charge +3 the atoms ended in different forms in HSE06 and r²SCAN, so part of their difference is one of structure.", "HSE06": 5.04, "HISS": 5.81, "TASK": 4.66}, {"member": "at a depth of 0.9 Å (O201, which was bonded to two Al and one Hf)", "note": "In HSE06's charge +3 the passivant has left the vacancy's neighbours, and bonds only to O245. The vacancy has itself moved or spread, so that charge's energies and levels include a rearrangement, which the bare defect's may lack. In HSE06's charge +2 the passivant has left the vacancy's neighbours, and bonds only to O245. The vacancy has itself moved or spread, so that charge's energies and levels include a rearrangement, which the bare defect's may lack. Bare: In charge +2 the atoms ended in different forms in HSE06 and r²SCAN, so part of their difference is one of structure. With the passivant: In r²SCAN charge +3 lies 1.08 eV lower, by its relaxation alone, once the defect has moved to a site nearby, which isn't counted here. With the passivant: In HSE06 these atoms have left their sites in the clean stack, by up to 1.5 Å: in charge +3 and +2, O245. The energies and levels of such a charge include that rearrangement. With the passivant: In charge +2 and −1 the atoms ended in different forms in HSE06 and r²SCAN, so part of their difference is one of structure. With the passivant: In HSE06's charge −1 the stack has rebonded well beyond the defect, and an atom over 5 Å away has moved by over 1 Å. Its energy and levels include that rearrangement.", "HSE06": 4.49, "HISS": 5.15, "TASK": 4.34, "r²SCAN": 3.95}, {"member": "at a depth of 5.0 Å (O63, which was bonded to three Al)", "note": "In HSE06's charge +3 the passivant has left the vacancy's neighbours, and bonds only to O116. The vacancy has itself moved or spread, so that charge's energies and levels include a rearrangement. In HSE06's charge +2 the passivant has left the vacancy's neighbours, and bonds only to O223. That charge's energies and levels are those of the open vacancy with the passivant beside it. This site's other passivants may count from the higher form, so their energies needn't compare with these. Bare: In HSE06's charge +2 the form given has rebonded, so that the defect left the site at which it was made, or spread into the glass. A level to a charge that stayed includes that rearrangement, which needn't be undone when the carrier returns. Bare: In HSE06 these atoms have left their sites in the clean stack, by up to 1.6 Å: in charge +1, O82 and O88. The energies and levels of such a charge include that rearrangement. Bare: In charge 0 the atoms ended in different forms in HSE06 and r²SCAN, so part of their difference is one of structure. Bare: In HSE06's charge +1 the stack has rebonded well beyond the defect, and an atom over 5 Å away has moved by over 1 Å. Its energy and levels include that rearrangement. Bare: In HSE06 the far atoms' potential fits the model of charge +2 and +1 poorly, so its correction is less sure. With the passivant: In HSE06 these atoms have left their sites in the clean stack, by up to 2.0 Å: in charge +3, O82, O88 and O183. The energies and levels of such a charge include that rearrangement. With the passivant: In HSE06's charge +3 the stack has rebonded well beyond the defect, and an atom over 5 Å away has moved by over 1 Å. Its energy and levels include that rearrangement. With the passivant: In HSE06 the far atoms' potential fits the model of charge +3 poorly, so its correction is less sure.", "HSE06": 4.63, "HISS": 5.33, "TASK": 4.32, "r²SCAN": 3.85}], "agreement": {"margin": 0.05, "HISS against HSE06": {"on_each_member's_sign": {"agree": 3, "disagree": 0}, "on_each_pair's_order": {"agree": 3, "disagree": 0}, "mean_difference": 0.71, "mean_absolute_difference_as_percent_of_the_mean_size": 15.0, "mean_absolute_difference_in_changes_between_members_as_percent_of_their_mean_size": 20.0}, "TASK against HSE06": {"on_each_member's_sign": {"agree": 3, "disagree": 0}, "on_each_pair's_order": {"agree": 2, "disagree": 0, "too_close_to_tell": 1}, "mean_difference": -0.28, "mean_absolute_difference_as_percent_of_the_mean_size": 5.9, "mean_absolute_difference_in_changes_between_members_as_percent_of_their_mean_size": 41.8}, "r²SCAN against HSE06": {"on_each_member's_sign": {"agree": 2, "disagree": 0}, "on_each_pair's_order": {"agree": 0, "disagree": 1}, "mean_difference": -0.66, "mean_absolute_difference_as_percent_of_the_mean_size": 14.5, "mean_absolute_difference_in_changes_between_members_as_percent_of_their_mean_size": 171.4}}}, {"quantity": "the level 0/−1 with the passivant, in eV over the valence edge of amorphous HfO₂", "methods_and_checks": ["Plane-wave PAW DFT, with waves that fade out about a cutoff of 510 eV and end at 561, the one k-point (¼, ¼, ¼) and 0.01 eV of Gaussian smearing. The meta-GGA r²SCAN and the screened hybrid HSE06 each relaxed all the atoms, at a fixed lattice. The learned potential PET-MAD proposed the forms. Each defect is in its lowest held charge, and a group such as OH is whole unless a note says otherwise. A layer's band edges are calculated apart, in the same functional on a k-mesh, and lined up by the potential at its inner atoms. They are the bulk material's, and lack a thin layer's confinement, though a monolayer's are those of the lone sheet. A crystal's have r²SCAN's shift from spin–orbit coupling, which nothing else has, and a glass's lie in the tails of its bands. Against 10 measured activation energies of H₂'s reaction with dangling bonds and of the H's loss, with zero-point terms, HSE06 was 0.35 eV off on average (16% of their size). That missed our marks, but beat predicting no change between like cases. The others' mean misses were: HISS 0.36 eV (17%), r²SCAN 0.39 eV (18%). At the Si and Ge of a channel, its barriers counted from H₂ in the gas were on average 0.33 eV too low (21%), and its energies to free an H atom 0.48 eV too high (18%). Some of the measured barriers count from H₂ dissolved in the oxide, which could move that first error by 0.1 eV (6%) either way. Those are all in Si, SiGe, SiC or SiO₂, and no other material's, passivant's or step's energy was checked. r²SCAN's anharmonic X–H stretches were on average 2.6% from 12 measured ones, some of them on free surfaces. That failed our check, as it did no better between like cases than predicting no change. Against 10 measured levels of dangling bonds at Si and SiC under SiO₂, HSE06 was 0.58 eV off on average (28% of the gap). That failed our check, as it did no better between like cases than predicting no change. On Si its +1/0 levels were on average 0.31 eV too low (28%), and its 0/−1 levels 0.13 eV too high (12%). On SiC those of a C adatom over a second-layer C, which may not be the measured centre, were 2.01 eV too high (62%). Against 46 measured levels of main-group defects in bulk crystals, placed in the middle of such stacks' channels, HSE06 gave a value for 43, and was 0.13 eV off on average (7% of the gap). That missed our marks, but beat predicting no change between like cases. Against 24 measured levels of transition metals placed likewise, HSE06 was 0.18 eV off on average (13% of the gap). That passed our check. Against 9 measured levels in insulators, which are less surely assigned, HSE06 gave a value for 7, and was 0.54 eV off on average (8% of the insulator's calculated gap), mostly too low. That missed our marks, but beat predicting no change between like cases. Against 36 measured valence offsets at insulators, HSE06 was 0.73 eV off on average (36% of their size), mostly too low. That missed our marks, but beat predicting no change between like cases. HSE06's isotropic hyperfine couplings were a median of 22% from 9 measured ones. That missed our marks, but beat predicting no change between like cases. For amorphous HfO₂ on amorphous Al₂O₃, the HSE06 barrier for electrons from amorphous HfO₂ into amorphous Al₂O₃, as a mean over its interfaces, is 0.35 eV (126%) under the difference of their measured barriers on Si, and has the opposite sign, so which side's band edge is the higher is probably wrong here."], "members": [{"member": "at a depth of 0.1 Å (O88, which was bonded to two Al and one Hf)", "note": "In HSE06 these two charges are never the lowest together. In HSE06's charge +3 the passivant has left the vacancy's neighbours, and bonds only to O82. That charge's energies and levels are those of the open vacancy with the passivant beside it. In HSE06's charge +2 the passivant has left the vacancy's neighbours, and bonds only to O82. That charge's energies and levels are those of the open vacancy with the passivant beside it. Bare: In charge +1 the atoms ended in different forms in HSE06 and r²SCAN, so part of their difference is one of structure. With the passivant: In charge +3 the atoms ended in different forms in HSE06 and r²SCAN, so part of their difference is one of structure.", "HSE06": 4.42, "HISS": 5.21, "TASK": 4.12}, {"member": "at a depth of 0.9 Å (O201, which was bonded to two Al and one Hf)", "note": "In HSE06 these two charges are never the lowest together. In HSE06's charge +3 the passivant has left the vacancy's neighbours, and bonds only to O245. The vacancy has itself moved or spread, so that charge's energies and levels include a rearrangement, which the bare defect's may lack. In HSE06's charge +2 the passivant has left the vacancy's neighbours, and bonds only to O245. The vacancy has itself moved or spread, so that charge's energies and levels include a rearrangement, which the bare defect's may lack. Bare: In charge +2 the atoms ended in different forms in HSE06 and r²SCAN, so part of their difference is one of structure. With the passivant: In r²SCAN charge +3 lies 1.08 eV lower, by its relaxation alone, once the defect has moved to a site nearby, which isn't counted here. With the passivant: In HSE06 these atoms have left their sites in the clean stack, by up to 1.5 Å: in charge +3 and +2, O245. The energies and levels of such a charge include that rearrangement. With the passivant: In charge +2 and −1 the atoms ended in different forms in HSE06 and r²SCAN, so part of their difference is one of structure. With the passivant: In HSE06's charge −1 the stack has rebonded well beyond the defect, and an atom over 5 Å away has moved by over 1 Å. Its energy and levels include that rearrangement.", "HSE06": 3.98, "HISS": 4.67, "TASK": 3.9, "r²SCAN": 3.69}, {"member": "at a depth of 5.0 Å (O63, which was bonded to three Al)", "note": "In HSE06 these two charges are never the lowest together. In HSE06's charge +3 the passivant has left the vacancy's neighbours, and bonds only to O116. The vacancy has itself moved or spread, so that charge's energies and levels include a rearrangement. In HSE06's charge +2 the passivant has left the vacancy's neighbours, and bonds only to O223. That charge's energies and levels are those of the open vacancy with the passivant beside it. This site's other passivants may count from the higher form, so their energies needn't compare with these. Bare: In HSE06's charge +2 the form given has rebonded, so that the defect left the site at which it was made, or spread into the glass. A level to a charge that stayed includes that rearrangement, which needn't be undone when the carrier returns. Bare: In HSE06 these atoms have left their sites in the clean stack, by up to 1.6 Å: in charge +1, O82 and O88. The energies and levels of such a charge include that rearrangement. Bare: In charge 0 the atoms ended in different forms in HSE06 and r²SCAN, so part of their difference is one of structure. Bare: In HSE06's charge +1 the stack has rebonded well beyond the defect, and an atom over 5 Å away has moved by over 1 Å. Its energy and levels include that rearrangement. Bare: In HSE06 the far atoms' potential fits the model of charge +2 and +1 poorly, so its correction is less sure. With the passivant: In HSE06 these atoms have left their sites in the clean stack, by up to 2.0 Å: in charge +3, O82, O88 and O183. The energies and levels of such a charge include that rearrangement. With the passivant: In HSE06's charge +3 the stack has rebonded well beyond the defect, and an atom over 5 Å away has moved by over 1 Å. Its energy and levels include that rearrangement. With the passivant: In HSE06 the far atoms' potential fits the model of charge +3 poorly, so its correction is less sure.", "HSE06": 4.46, "HISS": 5.11, "TASK": 4.42, "r²SCAN": 3.8}], "agreement": {"margin": 0.05, "HISS against HSE06": {"on_each_member's_sign": {"agree": 3, "disagree": 0}, "on_each_pair's_order": {"agree": 2, "disagree": 0, "too_close_to_tell": 1}, "mean_difference": 0.71, "mean_absolute_difference_as_percent_of_the_mean_size": 16.6, "mean_absolute_difference_in_changes_between_members_as_percent_of_their_mean_size": 29.2}, "TASK against HSE06": {"on_each_member's_sign": {"agree": 3, "disagree": 0}, "on_each_pair's_order": {"agree": 2, "disagree": 0, "too_close_to_tell": 1}, "mean_difference": -0.14, "mean_absolute_difference_as_percent_of_the_mean_size": 3.3, "mean_absolute_difference_in_changes_between_members_as_percent_of_their_mean_size": 54.2}, "r²SCAN against HSE06": {"on_each_member's_sign": {"agree": 2, "disagree": 0}, "on_each_pair's_order": {"agree": 1, "disagree": 0}, "mean_difference": -0.475, "mean_absolute_difference_as_percent_of_the_mean_size": 11.3, "mean_absolute_difference_in_changes_between_members_as_percent_of_their_mean_size": 77.1}}}]}